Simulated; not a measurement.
{"formula": "Ca2Ir4GeSi3", "space_group": "P-4m2", "property": "relaxed structure and formation energy", "method": {"name": "r²SCAN", "program": "our DFT code", "known_error": "On alloys and other crystals with few anions or none in our tests, it missed measured formation enthalpies by 0.05 eV per atom and volumes by 1.5% on average. Its competing phases and elements may have used any of our builds. Put on one zero, their energies agreed within 0.13 meV per atom in nine of ten, but about one magnetic run in fifty ended in another state."}, "notes": ["A learned potential took the relaxation's first steps, and DFT finished it. No distortion of lower symmetry was looked for, except any that an order of spins or orbitals brings, so the crystal may be unstable against one.", "The values with spin–orbit coupling rest on a further run, with no atom moved. All the others leave it out. In our tests on six compounds, our DFT code and VASP differed by 0.01 eV per atom on average in the coupling's effect on the formation energy.", "The hull is built from a list of measured and predicted phases of these elements, in the same method. Most of those were relaxed by a learned potential and then loosely by DFT, which in a few left the potential's cell as it was.", "In our tests the cohesive energies of 22 transition metals missed by 0.4 eV per atom on average, and a compound carries its elements' errors in proportion.", "The states at the Fermi level are averaged over about 0.1 eV.", "A label such as Ir1 counts that element's sites, in the structure's order.", "The formation energy is relative to fcc Ca, fcc Ir, diamond Ge and diamond Si.", "Our list of phases has no other structure of this formula, so none was compared."], "values": {"formation_energy_eV_per_atom": -0.902, "energy_above_hull_meV_per_atom": 53, "cohesive_energy_eV_per_atom": 5.96, "band_gap_eV": 0.0, "states_at_fermi_level_per_eV_per_atom": 0.43, "unenhanced_sommerfeld_coefficient_mJ_per_K2_per_mol_of_atoms": 1.01, "density_g_per_cm3": 9.83, "volume_Å3_per_atom": 17.0, "magnetic_order": "none", "formation_energy_with_spin_orbit_eV_per_atom": -0.887, "band_gap_with_spin_orbit_eV": 0.0, "states_at_fermi_level_with_spin_orbit_per_eV_per_atom": 0.4, "dimensions_of_bonding": 3, "is_polar": false, "nearest_neighbours_Å": {"Ir–Si": 2.41, "Ir–Ge": 2.45, "Ca–Ir": 3.15}, "neighbours": {"Ca": "8 Ir (4 at 3.15 and 4 at 3.23 Å), 6 Si (4 at 3.18 and 2 at 3.23 Å) and 2 Ge at 3.23 Å [1 more Si at 3.72 Å]", "Ir1 and Ir2": "4 Si at 2.41 Å, 4 Ir at 2.93 Å and 4 Ca at 3.23 Å", "Ir3": "3 Si (1 at 2.41 and 2 at 2.45 Å), 2 Ge at 2.45 Å and 4 Ca at 3.15 Å", "Ge": "4 Ir at 2.45 Å, 4 Si at 2.93 Å and 4 Ca at 3.23 Å", "Si1": "4 Ir at 2.45 Å, 4 Ge at 2.93 Å and 4 Ca at 3.23 Å [distorted cuboctahedron]", "Si2": "5 Ir at 2.41 Å and 4 Ca at 3.18 Å [1 more Ca at 3.72 Å]"}, "shortest_distances_of_other_pairs_Å": {"Si–Si": 3.84}, "lowest_mixture_of_other_formulas": [{"formula": "CaIr2Si2", "space_group": "I4/mmm", "share_of_atoms": 0.5, "formation_energy_eV_per_atom": -1.022, "structure_is_by_analogy": true}, {"formula": "CaIr2GeSi", "space_group": "I4mm", "share_of_atoms": 0.5, "formation_energy_eV_per_atom": -0.887, "structure_is_by_analogy": true}], "energy_above_that_mixture_meV_per_atom": 53}, "structure": {"cell": {"a": 4.14, "c": 9.917}, "sites": [["Ca", "2g", 0, 0.5, 0.2496], ["Ir", "1a", 0, 0, 0], ["Ir", "1b", 0.5, 0.5, 0], ["Ir", "2g", 0, 0.5, 0.6323], ["Ge", "1c", 0.5, 0.5, 0.5], ["Si", "1d", 0, 0, 0.5], ["Si", "2g", 0, 0.5, 0.8749]], "relaxed_in": "r²SCAN", "before_relaxation": {"source": "a calculated one from the Alexandria database", "space_group": "P-4m2", "cell": {"a": 4.178, "c": 9.958}, "sites": [["Ca", "2g", 0, 0.5, 0.2504], ["Ir", "1a", 0, 0, 0], ["Ir", "1b", 0.5, 0.5, 0], ["Ir", "2g", 0, 0.5, 0.6321], ["Ge", "1c", 0.5, 0.5, 0.5], ["Si", "1d", 0, 0, 0.5], ["Si", "2g", 0, 0.5, 0.8742]]}}, "notes_on_the_results": {"notes": ["No lower state came from starting with parallel or opposed spins."]}, "run_times": {"relaxation_and_ground_state": ["The learned potential PET-MAD, first guess at the structure, which DFT may not use (10 atoms): 11 s on 4 vCPUs (AMD EPYC).", "Our DFT code, r²SCAN single point, 10 runs: from 11 s (10 atoms, 216 k-points, light settings) to 75 s (20 atoms, 98 k-points, spin-polarised, light settings) on 4 vCPUs, summing to 5.6 min.", "Our DFT code, r²SCAN single point, 2 runs (20 atoms, 108 k-points, spin-polarised, light settings): 23 to 35 s each on 16 vCPUs (AMD EPYC).", "Our DFT code, r²SCAN relaxation (10 atoms, 256 k-points, 5 steps): 10 s on 16 vCPUs (AMD EPYC).", "Our DFT code, r²SCAN single point with band energies (10 atoms, 256 k-points, bands at 144 k-points): 14 s on 16 vCPUs (AMD EPYC).", "Our DFT code, r²SCAN single point with density of states (10 atoms, 147 k-points, 1,176-point k-mesh for the density of states): 23 s on 4 vCPUs (AMD EPYC).", "Our DFT code, r²SCAN+SOC single point with density of states (10 atoms, 147 k-points, 1,176-point k-mesh for the density of states): 30 s on 16 vCPUs (AMD EPYC).", "Together these used 54 vCPU-minutes."]}}